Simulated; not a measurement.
{"formula": "Ba2AgRuO6", "space_group": "Pmmn", "property": "Mössbauer parameters", "of": {"nucleus": "99Ru"}, "method": {"name": "r²SCAN", "program": "dft", "known_error": "In our tests its isomer shifts missed 11 measured ones by 0.06 mm/s on average, of a range of 1.9."}, "notes": ["The parameters are for atoms at rest. Velocities are for the γ ray of 89.4 keV. The coupling is eQVzz, for the excited level's tabulated quadrupole moment Q of +231 mb (Stone, IAEA, INDC(NDS)-0833, 2021).", "The hyperfine field rests on the calculated magnetic order, leaves out its orbital and dipolar parts, which can be as large, and isn't given as a value. In our tests on two oxides, with parallel spins, it was 0.9 and 2.9 times the measured one.", "The isomer shift is against Ru metal, from the density at the nucleus by a straight line that is fitted to the measured shifts of 11 sites. Four of those are complex ions, which we calculated in salts of our own choice. We haven't compared this nucleus's calculated couplings with measured ones.", "The gradients are those of the magnetic state, whose order, uneven filling of the orbitals or slight distortion can give a site a gradient or an asymmetry that the structure's symmetry forbids.", "The gradient at Ru depends on how its open d shell is filled, which spin–orbit coupling, left out here, can change. In our tests on four salts of Fe with nearly degenerate d orbitals, the splittings were mostly 1.6 to 3 times too large.", "The remaining notes are on the crystal's structure and ground state.", "Without a U, r²SCAN can turn an insulating oxide or halide with moments into a metal.", "r²SCAN can give a metal moments that are too large, or that the real one lacks, and can choose the wrong order."], "caution": "The crystal's structure or ground state is in some doubt; see the notes after the results.", "values": {"sites": {"Ru": {"isomer_shift_mm_per_s": 0.32, "quadrupole_coupling_mm_per_s": 0.65, "Vzz_1e21_V_per_m2": 8.36, "asymmetry": 0.14, "Vzz_axis": "along c", "contact_hyperfine_field_T": null}}}, "structure": {"origin_choice": 2, "cell": {"a": 5.873, "b": 8.324, "c": 5.837}, "sites": [["Ag", "2a", 0.25, 0.25, 0.2416], ["Ba", "4e", 0.25, 0.5009, 0.7447], ["Ru", "2b", 0.25, 0.75, 0.2472], ["O", "4e", 0.25, 0.5228, 0.2779], ["O", "4f", 0.5043, 0.25, 0.5416], ["O", "4f", 0.5366, 0.25, 0.0041]], "relaxed_in": "r²SCAN", "starting_structure": "a calculated one from the Alexandria database"}, "ground_state": {"method": "r²SCAN", "program": "dft", "energy_above_hull_meV_per_atom": 50, "magnetic_order": "antiferromagnetic"}, "notes_on_the_results": {"notes": ["At Ru the calculation gives a contact hyperfine field of size 26.8 T.", "By Löwdin's projections, Ru's d orbitals hold 5.93 electrons, and dxy + dx²−y² − (dxz + dyz)/2 − dz² is +0.12, with z along the axis of Vzz. These counts move charge from anions to cations, so they compare only between sites with like neighbours, and to about 0.03 electron. A positive imbalance makes Vzz more positive, but uneven p orbitals, which aren't counted, often outweigh it.", "The remaining notes are on the crystal's structure and ground state.", "The crystal's relaxation began in space group Fm-3m with 10 atoms in the primitive cell, and didn't keep that symmetry.", "Against the structure on which the magnetic orders were first compared, the lowest one's relaxation shifts atoms by up to 0.17 Å.", "The ground state leaves out spin–orbit coupling, which is strong on Ru, and can change or remove the moments, and with them the order and any gap."]}, "run_times": {"this_property": ["r²SCAN single point with electric field gradients, 2 runs (40 atoms, spin-polarised): 62 s (96 k-points) and 92 s (200 k-points) on 16 vCPUs.", "r²SCAN single point (40 atoms, 216 k-points, spin-polarised): 3.0 min on 16 vCPUs (Intel Xeon).", "Together these used 89 vCPU-minutes."]}}